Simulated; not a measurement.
{"film": "amorphous In–Ga–Zn oxide (In:Ga:Zn = 1:4:1)", "defect": "one added H", "method": "Plane-wave PAW DFT in VASP 6.6.1, with the potentials In_d, Ga_d_GW, Zn, O and H, at 450 eV, in a periodic amorphous cell of about 72 metal atoms, made self-consistent at the one k-point (¼, ¼, ¼). Each run begins with a rough one in PBEsol, which in a charged cell gives a BRMIX warning, as it starts from neutral atoms. Every run is a single point at a structure that r²SCAN relaxed in our DFT code, in a cell that a learned potential had quenched. A defect's structure is a minimum from a search about one site. It needn't be the lowest there, nor its charge the stable one. The cell has one defect for about 100 O, and a uniform background cancels any charge. Its O are matched to the perfect film's by the least movement, which also names any vacant site, and a distance from the defect is from the nearest of that site and its H. r²SCAN and LAK are meta-GGAs, and HSE06 is a screened hybrid. A shift is a core electron's binding energy, as XPS sees it, less its element's mean in the perfect cell. An initial-state shift has no hole, and is that of the depth of r²SCAN's 1s level, for the metals too. A shift with the hole comes from the cost in total energy of taking an electron from one atom's O 1s, In 3d, Ga 2p or Zn 2p shell and out of the cell, while the valence electrons relax, without spin, and the atoms and the other core electrons are held. That cost less the 1s level's depth is set against its mean over eight O, or two atoms of that metal, drawn at random from the perfect cell, and the difference is added to the initial-state shift. A defect's cell is aligned with the perfect one on the levels of the half of the atoms that lie furthest from the defect. The atoms described are any hydroxyl's O, the nearest metal to any H on metal and, where electrons are trapped, the nearby metal or pair of metals whose spheres gain most s electrons in r²SCAN. Beside an H, those must also match the metals that hold the electrons in our DFT code. If that leaves no O or no metal, the most changed one is added, which is that within 4 Å whose 1s level the defect moves most, up or down. In, Ga and Zn count as bonded to O within 2.65, 2.35 and 2.5 Å, and to H within 2.45, 2.2 and 2.25, and H to O within 1.3.", "film's_making": "The film is modelled by 8 cubic, periodic and stoichiometric cells of 174 atoms, with no surface and no hydrogen of their own. A learned potential cooled each from a melt, at 10 K/ps from 1,900 to 700 K, at no pressure. r²SCAN relaxed the cells to zero pressure, though a cube keeps a shear stress of about 1 GPa, and aged them: it put a vacancy (neutral, and +2) or a proton at each O, or a hydride beside each metal atom, relaxed, undid that and relaxed again, and kept any form that was over 0.04 eV lower with no O–O or metal–metal bond. A wider search can still find lower ones. A sputtered or ALD film isn't made so, and its structure may differ.", "known_errors": "An initial-state shift can have the wrong sign beside a defect: in our first 450 or so defects, r²SCAN's hole added 0.4 to 1.0 eV at a hydroxyl, and took 0.3 to 1.0 eV from a metal with trapped electrons, 0.2 ± 0.1 from a hydride's metal and 0.1 ± 0.2 from an O beside a vacancy. Beside a charged defect that was alone, with no free carriers, the shifts would be roughly 0.2 eV higher for each positive charge and lower for each negative one, which can be 100% of them, and that isn't added. The few drawn atoms leave the zero of the shifts with a hole unsure by about 0.04 eV, or 8% of a shift of 0.5 eV. In five defects' cells, a cutoff of 600 eV or four k-points moved r²SCAN's shifts by at most 0.01 eV, or 2% of their mean size. Between gases, such shifts were within about 5% of those of PySCF with all electrons, though each metal had only two or three gases. No larger cell was tried, and no second code has repeated a film.", "lab_check": "Against hydroxyls' measured O 1s shifts in eight crystalline hydroxides and oxyhydroxides, r²SCAN's were 14% (0.16 eV) off on average, mostly too small, which passes our bar of 25%. LAK's and HSE06's were 12% off. In amorphous InGaZnO₄, ZnGa₂O₄ and ZnAl₂O₄, seven separations of O 1s from a metal's line, less the same in that metal's own oxide, were 92% (0.23 eV) off in r²SCAN, which misses that bar, though the sources themselves scatter by 0.1 to 0.3 eV. The shifts of metal–metal bonds in GaSe and InSe had the right sign and were 33% too small, but are too few for a test. No shift at a vacancy or a hydride was checked.", "series": "XPS shifts: added H atoms in amorphous In–Ga–Zn oxide (In:Ga:Zn = 1:4:1)", "cell": {"name": "cell 5, site 85", "atoms_with_no_defect": "In12 Ga48 Zn12 O102", "side_Å": 12.86, "film's_density_g/cm³": 5.53}, "charge": "+1", "hydrogen_is": "a hydroxyl", "atoms_within_4_Å_of_the_defect_or_described_below,_by_their_numbers_in_this_cell,_xyz_in_Å": "H 174: 0.00 0.00 0.00; O 85: 0.15 -0.70 0.65; Ga 18: 2.05 -1.06 0.73; O 149: -2.48 -0.39 -0.56; O 118: 1.40 0.67 -2.17; O 114: 1.19 2.00 1.36; In 2: -1.80 -1.85 1.03; Ga 39: -2.45 1.43 -0.25; O 88: -1.30 2.03 -1.55; Ga 16: -0.35 1.84 2.30; O 83: 2.08 -2.02 -1.03; O 94: -2.05 1.85 1.47; In 4: 0.91 -1.39 -2.67; O 82: 3.15 0.47 0.11; Ga 34: 2.63 1.62 -1.23; O 169: -1.00 -2.16 -2.43; Ga 52: -2.47 -1.09 -2.27; O 100: 1.88 -2.80 1.45; O 78: 2.63 -0.47 2.54; O 157: -2.31 -0.81 2.76; O 134: -0.26 0.68 3.70; In 8: 0.16 3.50 -1.85", "atoms": [{"line": "O 1s of atom 85", "is": "a hydroxyl's O", "neighbours_(and_how_many_O_each_metal_has)": "Ga at 1.93 Å (5 O), In at 2.30 Å (6 O); H at 0.967 Å", "from_the_defect_Å": 0.97, "in_the_perfect_film": "Ga at 1.87 Å (5 O), Ga at 2.10 Å (5 O), In at 2.18 Å (6 O)", "moved_from_there_Å": 0.56, "initial-state_shift_in_r²SCAN_eV": 0.69, "of_which_the_change_from_the_perfect_film_eV": 1.22, "shift_with_the_hole_eV": {"r²SCAN": 1.39, "LAK": 1.58, "HSE06": 1.4}}, {"line": "Ga 2p of atom 18", "is": "the most changed metal within 4 Å", "neighbours": "O at 1.89, 1.93, 1.98, 1.99 and 2.00 Å; nearest metal Ga at 2.86 Å", "from_the_defect_Å": 2.42, "in_the_perfect_film": "O at 1.87, 1.94, 1.98, 2.00 and 2.05 Å; nearest metal Ga at 2.92 Å", "moved_from_there_Å": 0.36, "initial-state_shift_in_r²SCAN_eV": 0.22, "of_which_the_change_from_the_perfect_film_eV": 0.26, "shift_with_the_hole_eV": {"r²SCAN": 0.2, "LAK": 0.27, "HSE06": 0.19}}], "other_atoms_within_4_Å": {"columns": "the atom (and its neighbours), its distance from the defect in Å, its initial-state shift in r²SCAN, and the change in that from the perfect film, in eV", "rows": ["O 149 (InGa2) 2.57 0.49 0.18", "O 118 (InGaZn) 2.66 -0.23 0.19", "O 114 (InGa2) 2.69 -0.65 0.17", "In 2 (6 O) 2.78 0.03 0.07", "Ga 39 (4 O) 2.85 0.22 0.16", "O 88 (InGa2) 2.87 0.62 0.09", "Ga 16 (4 O, was 5 O) 2.97 -0.25 0.09", "O 83 (In2Ga2, was InGa2) 3.08 -0.13 0.18", "O 94 (Ga2Zn) 3.12 0.50 0.17", "In 4 (5 O) 3.14 -0.26 0.11", "O 82 (InGa3) 3.19 0.69 0.19", "Ga 34 (4 O) 3.32 0.10 0.15", "O 169 (InGa2) 3.40 0.22 0.12", "Ga 52 (4 O) 3.53 0.35 0.10", "O 100 (Ga3) 3.67 -0.19 0.17", "O 78 (InGa3) 3.68 0.11 0.14", "O 157 (InGaZn) 3.69 -0.49 0.04", "O 134 (Ga3) 3.77 -0.50 0.15", "In 8 (5 O) 3.96 0.44 0.01"]}, "initial-state_shifts_in_r²SCAN_of_the_cell's_101_O_other_than_a_hydroxyl's": {"mean_change_from_the_perfect_film_of_the_12_within_4_Å_eV": 0.15, "greatest_eV": {"here": 1.24, "at_the_same_sites_in_the_perfect_film": 1.21}, "number_over_+0.8_eV": {"here": 3, "at_the_same_sites_in_the_perfect_film": 3}}, "rough_addition_to_the_shifts_beside_the_defect_if_it_were_alone,_with_no_background_or_free_carriers,_as_a_point_charge_in_the_film's_calculated_static_permittivity_eV": 0.22, "mean_seconds_for_one_hole_on_16_vCPUs,_with_the_last_two_starting_from_r²SCAN's_orbitals": {"the start in PBEsol": 290, "r²SCAN": 442, "LAK": 419, "HSE06": 3044}, "run_times": ["r²SCAN ground state, with core levels and field gradients, in VASP, 2 runs (174 to 175 atoms): 490 to 741 s each on 16 vCPUs (Intel Xeon).", "single points with a core hole in r²SCAN, then LAK, then HSE06, in VASP, 2 runs (175 atoms): 4,140 to 4,253 s each on 16 vCPUs (AMD EPYC).", "LAK ground state, with core levels and field gradients, in VASP (175 atoms): 844 s on 16 vCPUs (AMD EPYC).", "HSE06 ground state, with core levels and field gradients, in VASP (175 atoms): 3,318 s on 16 vCPUs (Intel Xeon)."]}